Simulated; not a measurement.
{"formula": "Ba3GeO", "space_group": "Pnma", "property": "Seebeck coefficient against doping and temperature", "of": {"carriers": "electrons"}, "method": {"name": "Boltzmann equation at a constant relaxation time, on HSE06's bands with spin–orbit coupling, as our own script fitted them to its levels and r²SCAN's", "program": "The DFT code and BoltzTraP2 26.3.1", "known_error": "In our tests on 16 doped crystals with gaps under 1 eV in r²SCAN, it missed 66 measured coefficients by 20 μV/K in the median, and nine in ten by under 70."}, "notes": ["BoltzTraP2 interpolated the bands from 177 k-points that symmetry leaves distinct, and misses further points near the edges by about 3 meV.", "The undoped values hang on the gap, and the coefficient above all on the assumption that electrons and holes have the same relaxation time. At 300 K they hold only for a perfect crystal, since a real one's defects can outnumber so few carriers. At 300 K the coefficient can be tens of μV/K off, since the sums count no state over 18 kT from the Fermi level.", "Each mass is that of one parabolic band with as many electrons and the same conductivity or Seebeck coefficient. Those are of the electrons alone, and count the undoped crystal's own among them.", "The values without an axis are for grains of all orientations side by side.", "While one sign of carrier conducts, the coefficient depends on how the relaxation time changes with energy, and not on its length. The second set of values has scattering in proportion to the density of states, which in doped crystals missed measurements by more, nearly always falling short, and sometimes had the wrong sign.", "Doping only moves the Fermi level in the static crystal's bands, which is crude at 10²¹ per cm³. Phonon drag and polarons are left out, and whether the crystal can be so doped or so heated isn't calculated."], "caution": "The crystal's structure or ground state is in some doubt; see the notes after the results.", "structure": {"cell": {"a": 7.58, "b": 10.705, "c": 7.511}, "sites": [["Ba", "4c", 0.0148, 0.25, 0.073], ["Ba", "8d", 0.217, 0.0379, 0.7162], ["Ge", "4c", 0.4706, 0.25, 0.9902], ["O", "4a", 0, 0, 0]], "relaxed_in": "r²SCAN+rVV10", "starting_structure": "a calculated one from the Materials Project"}, "values": {"net_doping_per_cm3": [1e+18, 1e+19, 1e+20, 1e+21], "seebeck_coefficient_microvolt_per_K": {"300 K": [-378, -193, -75, -33], "600 K": [-460, -304, -151, -59], "900 K": [-110, -328, -210, -85]}, "seebeck_coefficient_with_scattering_by_density_of_states_microvolt_per_K": {"300 K": [-312, -132, -18, -13], "600 K": [-400, -217, -61, -16], "900 K": [-274, -264, -108, -21]}, "seebeck_coefficient_by_axis_microvolt_per_K": {"a": {"300 K": [-386, -201, -87, -34], "600 K": [-478, -322, -170, -69], "900 K": [-142, -353, -232, -102]}, "b": {"300 K": [-374, -188, -60, -30], "600 K": [-456, -283, -122, -43], "900 K": [-193, -314, -176, -59]}, "c": {"300 K": [-382, -200, -103, -33], "600 K": [-440, -340, -190, -62], "900 K": [56, -316, -244, -87]}}, "conductivity_over_relaxation_time_1e18_per_ohm_m_s": {"300 K": [0.071, 0.68, 5.2, 36], "600 K": [0.061, 0.56, 4.8, 34], "900 K": [0.25, 0.54, 4.4, 32]}, "conductivity_over_relaxation_time_by_axis_1e18_per_ohm_m_s": {"a": {"300 K": [0.057, 0.56, 4.8, 42], "600 K": [0.054, 0.5, 4.7, 41], "900 K": [0.23, 0.53, 4.5, 39]}, "b": {"300 K": [0.13, 1.2, 8.1, 35], "600 K": [0.098, 0.9, 6.8, 32], "900 K": [0.3, 0.75, 5.6, 29]}, "c": {"300 K": [0.031, 0.29, 2.7, 31], "600 K": [0.031, 0.28, 2.9, 30], "900 K": [0.2, 0.34, 2.9, 27]}}, "undoped_seebeck_coefficient_microvolt_per_K": {"300 K": -101, "600 K": -52, "900 K": -35}, "undoped_seebeck_coefficient_with_scattering_by_density_of_states_microvolt_per_K": {"300 K": -642, "600 K": -366, "900 K": -255}, "undoped_seebeck_coefficient_by_axis_microvolt_per_K": {"a": {"300 K": -128, "600 K": -68, "900 K": -67}, "b": {"300 K": -600, "600 K": -248, "900 K": -135}, "c": {"300 K": 599, "600 K": 263, "900 K": 137}}, "undoped_conductivity_over_relaxation_time_1e18_per_ohm_m_s": {"300 K": 2.7e-05, "600 K": 0.019, "900 K": 0.24}, "undoped_conductivity_over_relaxation_time_by_axis_1e18_per_ohm_m_s": {"a": {"300 K": 2.1e-05, "600 K": 0.017, "900 K": 0.22}, "b": {"300 K": 3.4e-05, "600 K": 0.025, "900 K": 0.28}, "c": {"300 K": 2.5e-05, "600 K": 0.016, "900 K": 0.2}}, "undoped_carriers_of_each_sign_per_cm3": {"300 K": 210000000000000.0, "600 K": 1.9e+17, "900 K": 2.8e+18}, "fermi_level_above_the_conduction_band_bottom_eV": {"300 K": [-0.05, 0.02, 0.15, 0.42], "600 K": [-0.16, -0.04, 0.12, 0.41], "900 K": [-0.22, -0.12, 0.08, 0.39]}, "conductivity_mass_in_electron_masses": {"300 K": [0.39, 0.41, 0.55, 0.78], "600 K": [0.49, 0.5, 0.59, 0.82], "900 K": [0.58, 0.59, 0.65, 0.89]}, "seebeck_mass_in_electron_masses": {"300 K": [0.41, 0.42, 0.56, 1.1], "600 K": [0.51, 0.53, 0.67, 1.0], "900 K": [0.66, 0.67, 0.76, 0.99]}, "highest_power_factor_over_relaxation_time_1e10_W_per_m_K2_s": {"300 K": 4.5, "600 K": 15, "900 K": 26}, "doping_at_that_power_factor_per_cm3": {"300 K": 5e+20, "600 K": 5e+20, "900 K": 5e+20}, "seebeck_coefficient_at_that_power_factor_microvolt_per_K": {"300 K": -47, "600 K": -91, "900 K": -122}, "with_a_coefficient_of_at_least_100_microvolt_per_K": {"highest_power_factor_over_relaxation_time_1e10_W_per_m_K2_s": {"300 K": 2.8, "600 K": 15}, "doping_at_that_power_factor_per_cm3": {"300 K": 3e+19, "600 K": 4e+20}, "seebeck_coefficient_at_that_power_factor_microvolt_per_K": {"300 K": -120, "600 K": -101}}, "gap_of_these_bands_eV": 0.57}, "ground_state": {"method": "r²SCAN+rVV10", "program": "dft", "energy_above_hull_meV_per_atom": 0, "magnetic_order": "none"}, "notes_on_the_results": {"notes": ["The bands are r²SCAN's, corrected by a fit to HSE06's own levels at 47 k-points. Near the edges the fit misses a point that is left out of it by about 16 meV, on average.", "The bands have a gap of 0.57 eV, against a gap of 0.45 eV in r²SCAN with spin–orbit coupling.", "Within 0.3 eV of their bottom, the conduction bands have minima at Γ (one valley) and at Γ (one valley, 0.18 eV higher). Near the valence band's top the fit misses one of HSE06's own levels by 45 meV.", "The undoped crystal's own electrons and holes change the coefficient by 10 μV/K or more up to 10¹⁸ per cm³ at 600 K and up to 10¹⁹ at 900 K, and the second set's often at heavier doping and lower temperature too. Those values hang on the gap, and on giving electrons and holes the same relaxation time.", "The highest power factor is sought among the dopings of 10¹⁷ to 10²¹ per cm³ that give the coefficient the carriers' own sign, and leave the Fermi level within 0.5 eV of the gap. At 300 and 600 K its coefficient is under 100 μV/K in size, so the carriers' own conduction of heat would leave a poor thermoelectric.", "The remaining notes are on the crystal's structure and ground state.", "In r²SCAN+rVV10, a gap as narrow as this crystal's is often half the real one, or less."]}, "run_times": {"this_property": ["r²SCAN single point, 2 runs (20 atoms): 16 s (3×3×3 k-mesh) and 56 s (72 k-points) on 4 vCPUs (Intel Xeon Platinum 8259CL).", "r²SCAN single point with band energies, 3 runs (20 atoms, 36 k-points): from 16 s (bands at 4 k-points) to 59 s (bands at 72 k-points) on 4 vCPUs, summing to 98 s.", "r²SCAN+SOC single point with band energies, 7 runs (20 atoms, 36 k-points): from 25 s (bands at 6 k-points) to 90 s (bands at 66 k-points) on 16 vCPUs (AMD EPYC), summing to 6.7 min.", "Gaussian-process model of a hybrid's correction to the bands, 4 runs: 2 to 3 s each on 4 vCPUs, summing to 9 s.", "HSE06+SOC single point with band energies, 6 runs (20 atoms, 8 k-points, light settings): from 2.4 min (bands at 6 k-points) to 3.6 min (bands at 9 k-points) on 32 vCPUs (AMD EPYC), summing to 17 min.", "BoltzTraP2, band interpolation and Boltzmann transport (20 atoms, 20 bands, 177 irreducible k-points): 6 s on 4 vCPUs (AMD EPYC).", "BoltzTraP2, band interpolation and search for valleys (20 atoms, 20 bands, 177 irreducible k-points): 5 s on 4 vCPUs (AMD EPYC).", "Together these used 11 vCPU-hours."]}}